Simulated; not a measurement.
{"formula": "BaGd2ZnO5", "space_group": "Pnma", "property": "the electronic and static permittivities, Born charges and optical vibrations at Γ", "method": {"name": "the dielectric response, starting from the crystal as relaxed in r²SCAN+rVV10", "program": "our DFT code", "run_in": "r²SCAN+rVV10, with HSE06's ε∞", "by_quantity": ["birefringence: HSE06, on the structure from r²SCAN+rVV10, of the electrons alone, at long wavelengths; in size", "electronic permittivity: HSE06, on the structure from r²SCAN+rVV10", "refractive index: HSE06, on the structure from r²SCAN+rVV10, of the electrons alone, at long wavelengths"], "in_general": "Perturbation theory gives the electronic permittivity and, except in most magnets, the Born charges. Where it can't take the ground state's functional, another stands in. Harmonic vibrations give the ions' part. Against measurements, r²SCAN's electronic permittivity was typically 5% off (HSE06's 2%), at worst 31% high or 66% low, and the top frequency 3%. Across 120 crystals, r²SCAN's static permittivity was typically 4% off below 20, and 21% above. Our DFT code gives the electrons' response and force constants. A repeat uses VASP. Our own scripts take slopes where runs give only forces or Berry phases, impose symmetry and sum rules, find the modes, and apply Gonze and Lee's formulas."}, "caution": "Some of these results are doubtful; see the notes after them.", "values": {"electronic_permittivity": "4.12 (in HSE06, on the structure from r²SCAN+rVV10)", "static_permittivity": 19.9, "refractive_index": "2.029 (in HSE06, on the structure from r²SCAN+rVV10)", "birefringence": "0.022 (in HSE06, on the structure from r²SCAN+rVV10)", "lowest_optical_vibration_at_Γ_in_cm⁻¹": "54 (in r²SCAN+rVV10)", "highest_vibration_at_Γ_without_the_longitudinal_shift_in_cm⁻¹": "597 (in r²SCAN+rVV10)", "highest_vibration_at_Γ_with_the_longitudinal_shift_in_cm⁻¹": 603}, "structure": {"cell": {"a": 12.424, "b": 5.749, "c": 7.114}, "sites": [["Ba", "4c", 0.0993, 0.25, 0.0765], ["Gd", "4c", 0.2073, 0.25, 0.6199], ["Gd", "4c", 0.4253, 0.25, 0.8992], ["Zn", "4c", 0.3494, 0.25, 0.3089], ["O", "4c", 0.4004, 0.25, 0.5706], ["O", "8d", 0.0649, 0.505, 0.6696], ["O", "8d", 0.2247, 0.0036, 0.3559]], "relaxed_in": "r²SCAN+rVV10", "starting_structure": "a measured one from the Crystallography Open Database"}, "notes_on_the_results": {"notes": ["Our DFT code calculated the vibrations at Γ and the Born charges in r²SCAN+rVV10, from the forces and the Berry phases with atoms moved, for the relaxed crystal, in its magnetic order. Perturbation theory here doesn't take that functional with spin, so the electronic permittivity is HSE06's, on the same structure. The field's k-mesh was a little too coarse. So the response is corrected by half of the change that PBEsol shows from that mesh to a converged one, since HSE06's electronic permittivity changed by about that share in our tests. Uncorrected, its mean is 4.07. In our tests HSE06's electronic permittivity was 5% below the measured one in MnO, and 7 to 25% below PBEsol+U's in four oxides.", "Electronic permittivity ε∞, with the ions held: 4.17 along a, 4.11 along b and 4.08 along c, with a mean of 4.12. Well below the gap and above the vibrations, the mean gives a refractive index of 2.029, and the birefringence is 0.022.", "Born charges in e, as means over directions, with their range over an element's sites: Ba +2.79, Gd +3.83 to +3.90, Zn +2.12, O −2.57 to −2.49.", "Static permittivity, with the ions free and the cell held: 18.8 along a, 22.3 along b and 18.6 along c, with a mean of 19.9. Of the 15.8 that the ions add to the mean, 2.18 comes from the vibration at 293 cm⁻¹ (kinetic energy 80% O and 13% Zn), 1.91 from that at 213 cm⁻¹ (91% O) and 1.80 from that at 267 cm⁻¹ (75% O, 14% Gd and 10% Zn). The lowest vibration that adds 0.1 or more is at 71 cm⁻¹ (74% Ba and 22% Gd), and adds 0.21. The polar vibrations' mean frequency, weighted by what each adds and taken over inverse squares, is 152 cm⁻¹.", "Optical vibrations at Γ, without the longitudinal shift, run from 54 to 597 cm⁻¹, and number 105. The lowest one's kinetic energy is 51% Gd, 21% O and 19% Ba, and the highest one's 99% O. With the field that a long polar wave brings, the highest frequency in any direction is 603 cm⁻¹, and that vibration's kinetic energy is 92% O.", "For comparison, the crystal was relaxed again and calculated wholly in PBEsol, without dispersion forces. Its volume there is 1.1% smaller. That gives a mean electronic permittivity of 4.92 and a static one of 23.7, with the lowest vibration at 51 cm⁻¹."], "on_the_method": {"caveats": ["Our DFT code calculated the vibrations at Γ and the Born charges in r²SCAN+rVV10, from the forces and the Berry phases with atoms moved, for the relaxed crystal, in its magnetic order. Perturbation theory here doesn't take that functional with spin, so the electronic permittivity is HSE06's, on the same structure. The field's k-mesh was a little too coarse. So the response is corrected by half of the change that PBEsol shows from that mesh to a converged one, since HSE06's electronic permittivity changed by about that share in our tests. Uncorrected, its mean is 4.07. In our tests HSE06's electronic permittivity was 5% below the measured one in MnO, and 7 to 25% below PBEsol+U's in four oxides."]}}, "run_times": {"this_calculation": ["Our DFT code, r²SCAN+rVV10 finite-difference Γ-point phonons with their ground state (36 atoms, 16 k-points, spin-polarised): 54 min on 16 vCPUs (AMD EPYC).", "Our DFT code, r²SCAN+rVV10 single point with Berry-phase polarisation, 33 runs (36 atoms, 32 k-points, spin-polarised): 2.6 to 10 min each on 16 vCPUs, summing to 2.6 h.", "Our DFT code, HSE06 single point (36 atoms, 6 k-points, spin-polarised): 2.2 min on 16 vCPUs (AMD EPYC).", "Our DFT code, HSE06 DFPT permittivity and Born charges with their ground state (36 atoms, 6 k-points, spin-polarised): 28 min on 32 vCPUs (Intel Xeon).", "Our DFT code, PBEsol single point (36 atoms, 16 k-points, spin-polarised): 36 s on 4 vCPUs (AMD EPYC).", "Our DFT code, PBEsol single point, 2 runs (36 atoms, 80 k-points, spin-polarised): 43 to 73 s each on 16 vCPUs.", "Our DFT code, PBEsol single point with band energies, 8 runs (36 atoms, 80 k-points, spin-polarised): from 43 s (bands at 6 k-points) to 3.2 min (bands at 15 k-points) on 16 vCPUs, summing to 14 min.", "Our DFT code, PBEsol DFPT permittivity and Born charges with their ground state, 2 runs (36 atoms, spin-polarised): 2.5 min (6 k-points) and 17 min (36 k-points, 144-point k-mesh for the field's response in a reduced basis) on 16 vCPUs.", "Our DFT code, PBEsol relaxation (36 atoms, 16 k-points, spin-polarised, 6 steps): 35 s on 16 vCPUs (AMD EPYC).", "Our DFT code, PBEsol DFPT Γ-point phonons, permittivity and Born charges with their ground state (36 atoms, 36 k-points, 144-point k-mesh for the field's response in a reduced basis, spin-polarised): 2.3 h on 16 vCPUs (AMD EPYC).", "Together these used 116 vCPU-hours."]}}